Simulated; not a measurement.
{"formula": "GeSiS3", "space_group": "P2_1/c", "property": "phonon spectrum", "method": {"name": "harmonic phonons by finite displacements in r²SCAN+rVV10", "program": "The DFT code for the forces and phonopy 4.13 for the interpolation, with our own scripts for the force constants and sums", "known_error": "In our tests of r²SCAN on insulators without moments, the highest optical frequency at Γ, without any longitudinal shift, was typically 1.3% from the measured one (91 crystals) and the entropy at 298 K 1.2% (62), with nine in ten within about 6 and 4%, but one soft polar mode was 30% too low."}, "notes": ["The force constants are from frozen waves at 8 distinct wavevectors, on a superlattice that is at least 13 Å across.", "The LO–TO splitting is from Born charges and ε∞ found by perturbation theory with r²SCAN.", "The optical frequencies at Γ are without the shift of the longitudinal modes.", "The sums over the modes are given whether or not the crystal survives to each temperature, and leave out anharmonicity and thermal expansion.", "An instability between the calculated wavevectors could be missed, as could a weak one to a uniform strain.", "The Debye temperature is that of a Debye spectrum with the same mean frequency, and can lie far from the usual one, which rests on the sound waves.", "The dispersion's lines are in the reciprocal axes of the conventional cell, and run from Γ up to the wave that doubles the primitive cell. A point with * is interpolated, which is least sure for the lowest branches, and can make a real mode imaginary. At ζ = 0 the longitudinal modes have their shift for that direction.", "Wavevectors q are in the reciprocal axes of the conventional cell.", "The remaining notes are on the crystal's structure and ground state.", "The gap in r²SCAN+rVV10 is typically 20 to 30% too narrow, by our tests."], "structure": {"cell": {"a": 7.05, "b": 10.491, "c": 6.562, "beta": 107.14}, "sites": [["Ge", "4e", 0.1244, 0.0429, 0.2774], ["Si", "4e", 0.3083, 0.7245, 0.4861], ["S", "4e", 0.0492, 0.664, 0.9], ["S", "4e", 0.2169, 0.5296, 0.4398], ["S", "4e", 0.5084, 0.7355, 0.8039]], "relaxed_in": "r²SCAN+rVV10", "starting_structure": "a calculated one from the Alexandria database"}, "values": {"has_imaginary_modes": false, "highest_frequency_cm-1": 626, "optical_frequencies_at_gamma_cm-1": [55, 58, 65, 66, 75, 81, 82, 92, 98, 102, 107, 109, 122, 126, 127, 131, 135, 142, 151, 158, 165, 172, 175, 176, 186, 188, 201, 214, 222, 224, 227, 270, 273, 273, 276, 282, 285, 306, 312, 320, 323, 392, 403, 404, 410, 456, 457, 486, 503, 505, 512, 513, 513, 534, 559, 604, 604], "highest_longitudinal_frequency_at_gamma_cm-1": 625, "frequencies_at_zone_boundary_cm-1": {"q = (0, 1/2, 0)": [30, 30, 36, 36, 57, 57, 76, 76, 81, 81, 86, 86, 106, 106, 119, 119, 127, 127, 135, 135, 155, 155, 161, 161, 175, 175, 182, 182, 194, 194, 215, 215, 228, 228, 272, 272, 274, 274, 288, 288, 315, 315, 319, 319, 398, 398, 407, 407, 457, 457, 503, 503, 508, 508, 517, 517, 558, 558, 604, 604], "q = (1/2, 1/2, 0)": [31, 31, 44, 44, 58, 58, 72, 72, 82, 82, 87, 87, 108, 108, 120, 120, 127, 127, 135, 135, 151, 151, 162, 162, 172, 172, 185, 185, 198, 198, 216, 216, 227, 227, 273, 273, 275, 275, 284, 284, 310, 310, 323, 323, 396, 396, 406, 406, 457, 457, 500, 500, 507, 507, 514, 514, 545, 545, 614, 614], "q = (1/2, 0, 0)": [33, 36, 42, 50, 60, 61, 66, 70, 76, 84, 94, 96, 100, 115, 115, 122, 124, 127, 132, 132, 141, 149, 159, 167, 174, 174, 182, 188, 191, 202, 215, 223, 225, 227, 271, 272, 275, 276, 282, 283, 304, 314, 316, 329, 391, 401, 403, 408, 456, 457, 488, 504, 505, 511, 512, 512, 535, 559, 605, 626], "q = (0, 1/2, 1/2)": [46, 46, 60, 60, 71, 71, 72, 72, 80, 80, 100, 100, 104, 104, 117, 117, 133, 133, 146, 146, 149, 149, 153, 153, 184, 184, 188, 188, 210, 210, 216, 216, 255, 255, 256, 256, 280, 280, 282, 282, 315, 315, 318, 318, 389, 389, 389, 389, 485, 485, 497, 497, 518, 518, 518, 518, 555, 555, 559, 559], "q = (0, 0, 1/2)": [48, 48, 64, 64, 70, 70, 75, 75, 84, 84, 99, 99, 104, 104, 111, 111, 132, 132, 144, 144, 148, 148, 158, 158, 181, 181, 190, 190, 208, 208, 219, 219, 251, 251, 261, 261, 278, 278, 283, 283, 312, 312, 320, 320, 385, 385, 393, 393, 485, 485, 497, 497, 515, 515, 521, 521, 555, 555, 559, 559], "q = (1/2, 0, 1/2)": [50, 50, 62, 62, 72, 72, 74, 74, 88, 88, 97, 97, 106, 106, 113, 113, 134, 134, 145, 145, 149, 149, 161, 161, 181, 181, 190, 190, 207, 207, 220, 220, 252, 252, 260, 260, 276, 276, 281, 281, 307, 307, 321, 321, 384, 384, 392, 392, 488, 488, 490, 490, 512, 512, 522, 522, 554, 554, 564, 564], "q = (1/2, 1/2, 1/2)": [55, 55, 61, 61, 73, 73, 74, 74, 78, 78, 100, 100, 106, 106, 113, 113, 134, 134, 147, 147, 154, 154, 155, 155, 184, 184, 188, 188, 209, 209, 216, 216, 256, 256, 256, 256, 278, 278, 281, 281, 313, 313, 317, 317, 388, 388, 388, 388, 489, 489, 489, 489, 510, 510, 523, 523, 553, 553, 564, 564]}, "dispersion_cm-1": {"(ζ, 0, 0)": {"ζ = 0": [0, 0, 0, 55, 58, 65, 66, 75, 82, 82, 92, 98, 102, 107, 109, 122, 126, 128, 131, 136, 142, 151, 158, 166, 172, 175, 176, 186, 188, 203, 214, 222, 224, 229, 270, 273, 274, 276, 282, 285, 306, 312, 320, 330, 393, 403, 404, 410, 456, 457, 486, 503, 505, 512, 513, 514, 534, 559, 604, 626], "ζ = 1/4*": [22, 26, 36, 49, 59, 63, 64, 72, 79, 83, 93, 99, 99, 111, 113, 122, 124, 129, 130, 133, 141, 150, 159, 167, 171, 176, 178, 188, 189, 203, 214, 224, 224, 228, 270, 272, 275, 276, 282, 285, 305, 313, 318, 329, 392, 402, 403, 409, 456, 457, 487, 503, 505, 511, 513, 513, 534, 559, 605, 626], "ζ = 1/2": [33, 36, 42, 50, 60, 61, 66, 70, 76, 84, 94, 96, 100, 115, 115, 122, 124, 127, 132, 132, 141, 149, 159, 167, 174, 174, 182, 188, 191, 202, 215, 223, 225, 227, 271, 272, 275, 276, 282, 283, 304, 314, 316, 329, 391, 401, 403, 408, 456, 457, 488, 504, 505, 511, 512, 512, 535, 559, 605, 626]}, "(0, ζ, 0)": {"ζ = 0": [0, 0, 0, 56, 58, 65, 66, 75, 81, 82, 92, 98, 102, 109, 114, 122, 126, 127, 131, 135, 151, 152, 158, 165, 172, 176, 178, 186, 189, 201, 214, 224, 227, 227, 271, 273, 273, 276, 285, 295, 306, 314, 320, 323, 392, 403, 404, 410, 456, 457, 503, 504, 505, 512, 513, 518, 557, 559, 604, 604], "ζ = 1/4*": [17, 20, 21, 49, 57, 61, 68, 79, 81, 83, 89, 91, 105, 106, 118, 120, 126, 127, 132, 136, 153, 153, 159, 163, 173, 175, 180, 185, 190, 199, 213, 221, 228, 228, 271, 273, 274, 275, 286, 292, 309, 316, 319, 322, 394, 402, 404, 409, 456, 457, 503, 503, 506, 510, 515, 518, 557, 559, 604, 604], "ζ = 1/2": [30, 30, 36, 36, 57, 57, 76, 76, 81, 81, 86, 86, 106, 106, 119, 119, 127, 127, 135, 135, 155, 155, 161, 161, 175, 175, 182, 182, 194, 194, 215, 215, 228, 228, 272, 272, 274, 274, 288, 288, 315, 315, 319, 319, 398, 398, 407, 407, 457, 457, 503, 503, 508, 508, 517, 517, 558, 558, 604, 604]}, "(0, 0, ζ)": {"ζ = 0": [0, 0, 0, 55, 58, 65, 66, 75, 82, 90, 92, 99, 102, 107, 109, 122, 126, 128, 131, 137, 142, 151, 158, 172, 172, 175, 176, 186, 188, 203, 214, 222, 224, 237, 270, 273, 276, 282, 285, 285, 306, 312, 320, 325, 393, 403, 404, 410, 456, 486, 493, 503, 505, 512, 513, 515, 534, 559, 604, 606], "ζ = 1/4*": [27, 32, 56, 60, 65, 68, 68, 78, 88, 92, 94, 99, 100, 105, 110, 118, 125, 131, 141, 143, 144, 148, 163, 167, 175, 180, 185, 185, 188, 202, 213, 225, 227, 244, 267, 270, 273, 283, 286, 286, 308, 313, 320, 323, 389, 394, 399, 400, 470, 486, 494, 502, 510, 514, 515, 519, 535, 554, 588, 588], "ζ = 1/2": [48, 48, 64, 64, 70, 70, 75, 75, 84, 84, 99, 99, 104, 104, 111, 111, 132, 132, 144, 144, 148, 148, 158, 158, 181, 181, 190, 190, 208, 208, 219, 219, 251, 251, 261, 261, 278, 278, 283, 283, 312, 312, 320, 320, 385, 385, 393, 393, 485, 485, 497, 497, 515, 515, 521, 521, 555, 555, 559, 559]}}, "density_of_states": {"bin_width_cm-1": 40, "percent_of_modes": [2, 12, 13, 11, 11, 7, 8, 9, 2, 5, 2, 2, 10, 5, 2, 1]}, "mean_frequency_cm-1": 254, "mean_frequency_by_element_cm-1": {"Ge": 123, "Si": 390, "S": 252}, "debye_temperature_of_the_mean_frequency_K": 487, "widest_gap_cm-1": 54, "branch_groups": [{"branches": 40, "range_cm-1": [0, 295], "kinetic_energy_percent": {"S": 61, "Ge": 28, "Si": 11}}, {"branches": 4, "range_cm-1": [304, 330], "kinetic_energy_percent": {"S": 77, "Ge": 20}}, {"branches": 4, "range_cm-1": [384, 410], "kinetic_energy_percent": {"S": 98}}, {"branches": 8, "range_cm-1": [456, 525], "kinetic_energy_percent": {"Si": 59, "S": 40}}, {"branches": 4, "range_cm-1": [533, 626], "kinetic_energy_percent": {"Si": 65, "S": 35}}], "zero_point_energy_meV_per_atom": 47.2, "vibrational_free_energy_meV_per_atom": {"50 K": 47, "100 K": 43, "200 K": 28, "298 K": 3, "600 K": -112, "1000 K": -322}, "vibrational_entropy_J_per_K_mol_atoms": {"50 K": 3.3, "100 K": 9.4, "200 K": 20.0, "298 K": 28.0, "600 K": 44.0, "1000 K": 56.4}, "isochoric_heat_capacity_J_per_K_mol_atoms": {"50 K": 5.8, "100 K": 11.9, "200 K": 18.5, "298 K": 21.4, "600 K": 23.9, "1000 K": 24.6}, "isochoric_specific_heat_at_298_K_J_per_g_K": 0.543, "mean_on_site_force_constant_N_per_m": {"Ge": 94, "Si": 304, "S": 158}, "rms_displacement_along_one_axis_at_298_K_Å": {"Ge": 0.139, "Si": 0.108, "S": 0.125}, "rms_displacement_along_one_axis_at_0_K_Å": {"Ge": 0.052, "Si": 0.05, "S": 0.056}, "rms_displacement_by_axis_at_298_K_Å": {"Ge": {"a": 0.143, "b": 0.146, "c": 0.131}, "Si": {"a": 0.11, "b": 0.121, "c": 0.088}, "S": {"a": 0.119, "b": 0.141, "c": 0.11}}}, "ground_state": {"method": "r²SCAN+rVV10", "program": "dft", "energy_above_hull_meV_per_atom": 26, "magnetic_order": "none"}, "notes_on_the_results": {"notes": ["The zone's boundary is listed only where a wave doubles the cell. The softest mode there has 48% of its kinetic energy on S, 36% on Ge and 16% on Si."]}, "run_times": {"this_property": ["r²SCAN+rVV10 single point, 139 runs: from 11 s (20 atoms, 64 k-points) to 47 s (40 atoms, 32 k-points) on 16 vCPUs (AMD EPYC), summing to 68 min.", "r²SCAN DFPT permittivity and Born charges with their ground state (20 atoms, 32 k-points, further k-points of its own for the field's response): 4 s on one H100 GPU.", "phonopy, phonon spectrum and thermal properties from given force constants (20 atoms): 4 s on 4 vCPUs (AMD EPYC).", "phonopy, phonon density of states from given force constants (20 atoms): 2 s on 4 vCPUs (AMD EPYC).", "phonopy, phonon dispersion from given force constants (20 atoms): 2 s on 4 vCPUs (AMD EPYC).", "Together these used 18 vCPU-hours and 4 s of an H100."]}}